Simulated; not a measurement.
{"formula": "Ba2CuAsO", "space_group": "P2_1/m", "property": "spin–orbit splittings at the band edges", "method": {"name": "r²SCAN with spin–orbit coupling", "program": "dft", "known_error": "In our tests on 11 semiconductors with no atom heavier than tellurium, r²SCAN's split-off energies were typically 5% under the measured ones (in Carrier and Wei, arXiv:cond-mat/0403409), while its gaps are usually too narrow, and its spin splittings have had only one test against measurement (Sakano et al., arXiv:1205.3005)."}, "notes": ["The bands, and so the gap, were made self-consistent with spin–orbit coupling, with no atom moved.", "The crystal has an inversion, which with time reversal keeps every level twofold, so no band's spins are split.", "Coordinates of k are in the reciprocal axes of the conventional cell.", "The remaining notes are on the crystal's structure and ground state.", "r²SCAN binds monovalent Cu in oxides too weakly against divalent Cu and the metal, by about 0.1 eV for each Cu atom in our test against measurement. So it makes Cu₂O unstable against CuO and Cu, though the real one is stable.", "r²SCAN+rVV10 puts Cu's and Ag's filled d levels too high, so such a compound's gap is typically 0.6 to 1.1 eV too narrow, and can close."], "structure": {"cell": {"a": 6.924, "b": 4.188, "c": 8.777, "beta": 108.09}, "sites": [["Ba", "2e", 0.2025, 0.25, 0.3844], ["Ba", "2e", 0.2222, 0.25, 0.9682], ["Cu", "2e", 0.5271, 0.25, 0.7507], ["As", "2e", 0.6591, 0.25, 0.2978], ["O", "2e", 0.8324, 0.25, 0.8355]], "relaxed_in": "r²SCAN+rVV10", "starting_structure": "a calculated one from the Alexandria database"}, "values": {"r²SCAN_gap_without_the_coupling_eV": 0.7, "r²SCAN_gap_with_the_coupling_eV": 0.71, "valence_top_at": "Γ", "conduction_bottom_at": "near k = (0.08, 0, 0)", "valence_spin_splitting_meV": 0, "valence_spin_splitting_coefficient_α_eV_Å": 0, "conduction_spin_splitting_meV": 0, "conduction_spin_splitting_coefficient_α_eV_Å": 0}, "ground_state": {"method": "r²SCAN+rVV10", "program": "dft", "energy_above_hull_meV_per_atom": 62, "magnetic_order": "none"}, "notes_on_the_results": {"notes": ["Without the coupling, neither edge is a threefold level that lies clear of the other bands, so no split-off energy is given."]}, "run_times": {"this_property": ["r²SCAN single point, 2 runs (10 atoms): 11 s (36 k-points) and 17 s (144 k-points) on 4 vCPUs (AMD EPYC).", "r²SCAN single point with band energies (10 atoms, 96 k-points, bands at 154 k-points): 9 s on 16 vCPUs (AMD EPYC).", "r²SCAN single point with band energies, 2 runs (10 atoms, 96 k-points): 13 s (bands at 21 k-points) and 14 s (bands at 10 k-points) on 4 vCPUs (AMD EPYC).", "r²SCAN+SOC single point with band energies (10 atoms, 60 k-points, with a search for the band edges over many further k-points): 17 s on 16 vCPUs (AMD EPYC).", "Together these used 11 vCPU-minutes."]}}